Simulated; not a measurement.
{"conductor": "Al3Sc (L12)", "space_group": "Pm-3m (221)", "shape": "a free-standing (111) film", "atoms_in_the_bare_cut's_repeat": "Al15Sc5", "cover_on_the_upper_face": "H", "nominal_thickness_nm_at_r²SCAN's_lattice": 1.18, "series": ["The (111) films of Al3Sc (L12), with H on the upper face", "Covers on the 1.18 nm (111) film of Al3Sc (L12)"], "about": "The ballistic conductance counts the channels that are open along the current, with the atoms at rest. It's the most that this perfect periodic structure could pass, with ideal contacts, and isn't a resistivity: a real line conducts far less once it's longer than a mean free path, and roughness can scatter its surface's states most.", "method": "Plane-wave PAW DFT in VASP, in r²SCAN, PBEsol and RPBE, at 450 eV, with the datasets H, Al and Sc_sv, about 13 Å of vacuum and no dipole correction. The structure is r²SCAN's, and in PBEsol and RPBE it's scaled evenly to that method's own bulk volume, without being relaxed again. The self-consistent run, which gives the work function, has a Gaussian smearing of 0.06 eV, and k-points that span 60 Å or more. In its fixed potential we took the bands and their slopes at 73 k-points in r²SCAN. Our own script then continued each level linearly across its cell of that mesh, found the chemical potential at 300 K, and averaged the number of open channels over the electrons' energies. The bulk's values are calculated likewise, along the same direction. The nominal thickness is that of a layer that holds the conductor's atoms at the bulk's mean volume for an atom. The adsorption energy is over the bare film and half of a molecule of H2, at 0 K and with no zero-point energy, so a negative one binds. 1 fΩ m² is 10⁻¹⁵ Ω m², and one quantum is 77.5 µS.", "structure_found_by": "It's a flat cut through the crystal. It keeps r²SCAN's bulk lattice along its plane, in the shortest repeat. PBEsol relaxed all its atoms, both as cut and from a shaken start with no symmetry. The shaken one ended no lower, to within 7 meV, so r²SCAN then relaxed the other. Longer repeats and other packings weren't searched, so it needn't be the lowest form, and a real film might reconstruct or break up. One H atom in each repeat was then set on the upper face at 6 places in turn, and the whole film was shaken and relaxed in PBEsol. Those ended up to 1.09 eV apart, and r²SCAN relaxed the lowest, in any symmetry that it nearly had and that cost it no energy. It did the same for the next that was over 0.02 eV higher, and this is the lower of the two. Other coverages, other orders and starts beneath the face weren't tried. The cover has one atom in each repeat of the bare film, or 3.5 per nm². It's perfectly ordered, so it changes the bands but scatters nothing. Its atoms lie 5.8 Å apart, in rows that are 5.0 Å apart and run at 60° to [10-1] and 30° to [1-21]. r²SCAN's relaxation has 0.1 eV of smearing, and k-points that span 40 Å or more. With those it also tried a start with parallel moments and one with mixed signs. No moment of 0.1 μB stayed that lowers the cell by 3 meV, so the final runs start with no spin.", "tests": "Our sums gave free electrons' exact conductance within 1% in one, two and three dimensions, but they can miscount at a node or a small gap, usually upwards, unless the mesh there is very fine. Several metals' bulk conductances are within about 1% of those that a second code, our DFT code, gave by another method, and CoSi's and CuAl2's within 3%. A finer mesh moved most tested bulks' by at most about 1%. In seven films, of Cu, Ru, Mo, NiAl, MoP, CoSi and NbAs, a cutoff of 600 eV, 5 Å more vacuum, denser k-points or a finer mesh for the bands moved r²SCAN's conductance by at most 1.1%, its excess energy by 0.4% and its work function by 0.03 eV (0.7%). ", "lab_check": "The conductance hasn't been checked against measurements. The work functions missed our check, on 24 clean faces of ten elements, in films of 1.5 nm or more, against Derry, Kern and Worth's recommended values (as arXiv:1902.07811 quotes them). On average r²SCAN's were 0.28 eV (5.9%) off, PBEsol's 0.20 eV (4.2%) and RPBE's 0.41 eV (8.7%), mostly too low, where our mark was 5%. Their changes between faces were 38 to 43% off, against a mark of 35%, though about 89% had the right sign.", "results": {"r²SCAN": {"ballistic_conductance_along": {"[10-1]": {"in_quanta_of_2e2_over_h_per_nm_of_width": 4.97, "per_area_of_the_cross_section_per_fOhm_m2": 0.327, "the_bulk's_per_fOhm_m2": 0.571, "over_the_bulk's": 0.572, "over_the_bare_film's": 0.961, "quanta_with_the_chemical_potential_shifted_by_eV": {"-0.2": 5.23, "-0.1": 4.69, "+0.1": 5.5, "+0.2": 5.25}, "conductivity_over_the_bulk's_if_all_states_had_one_lifetime": 0.307}, "[1-21]": {"in_quanta_of_2e2_over_h_per_nm_of_width": 4.76, "per_area_of_the_cross_section_per_fOhm_m2": 0.313, "the_bulk's_per_fOhm_m2": 0.562, "over_the_bulk's": 0.556, "over_the_bare_film's": 0.922, "quanta_with_the_chemical_potential_shifted_by_eV": {"-0.2": 5.52, "-0.1": 4.72, "+0.1": 5.42, "+0.2": 5.4}, "conductivity_over_the_bulk's_if_all_states_had_one_lifetime": 0.289}}, "density_of_states_at_the_chemical_potential_per_eV_and_atom_of_the_conductor": 0.358, "the_bulk's_density_of_states": 0.291, "mean_of_the_two_faces'_work_functions_eV": 4.22, "adsorption_energy_eV_per_atom": -0.41}, "PBEsol": {"lengths_scaled_by": 0.9967, "ballistic_conductance_along": {"[10-1]": {"in_quanta_of_2e2_over_h_per_nm_of_width": 5.05, "per_area_of_the_cross_section_per_fOhm_m2": 0.333, "the_bulk's_per_fOhm_m2": 0.576, "over_the_bulk's": 0.577, "over_the_bare_film's": 0.952, "quanta_with_the_chemical_potential_shifted_by_eV": {"-0.2": 5.2, "-0.1": 4.7, "+0.1": 5.48, "+0.2": 5.44}, "conductivity_over_the_bulk's_if_all_states_had_one_lifetime": 0.303}, "[1-21]": {"in_quanta_of_2e2_over_h_per_nm_of_width": 4.85, "per_area_of_the_cross_section_per_fOhm_m2": 0.319, "the_bulk's_per_fOhm_m2": 0.567, "over_the_bulk's": 0.564, "over_the_bare_film's": 0.915, "quanta_with_the_chemical_potential_shifted_by_eV": {"-0.2": 5.65, "-0.1": 4.81, "+0.1": 5.48, "+0.2": 5.68}, "conductivity_over_the_bulk's_if_all_states_had_one_lifetime": 0.292}}, "density_of_states_at_the_chemical_potential_per_eV_and_atom_of_the_conductor": 0.393, "the_bulk's_density_of_states": 0.31, "mean_of_the_two_faces'_work_functions_eV": 4.23, "adsorption_energy_eV_per_atom": -0.48}, "RPBE": {"lengths_scaled_by": 1.0122, "ballistic_conductance_along": {"[10-1]": {"in_quanta_of_2e2_over_h_per_nm_of_width": 5.0, "per_area_of_the_cross_section_per_fOhm_m2": 0.324, "the_bulk's_per_fOhm_m2": 0.562, "over_the_bulk's": 0.577, "over_the_bare_film's": 0.947, "quanta_with_the_chemical_potential_shifted_by_eV": {"-0.2": 5.32, "-0.1": 4.87, "+0.1": 5.56, "+0.2": 5.51}, "conductivity_over_the_bulk's_if_all_states_had_one_lifetime": 0.316}, "[1-21]": {"in_quanta_of_2e2_over_h_per_nm_of_width": 4.74, "per_area_of_the_cross_section_per_fOhm_m2": 0.307, "the_bulk's_per_fOhm_m2": 0.556, "over_the_bulk's": 0.553, "over_the_bare_film's": 0.901, "quanta_with_the_chemical_potential_shifted_by_eV": {"-0.2": 5.58, "-0.1": 4.86, "+0.1": 5.57, "+0.2": 5.65}, "conductivity_over_the_bulk's_if_all_states_had_one_lifetime": 0.301}}, "density_of_states_at_the_chemical_potential_per_eV_and_atom_of_the_conductor": 0.379, "the_bulk's_density_of_states": 0.328, "mean_of_the_two_faces'_work_functions_eV": 4.06, "adsorption_energy_eV_per_atom": -0.23}}, "agreement_on_the_conductance_per_area": {"[10-1]": {"range_across_methods_as_percent_of_their_mean": 3, "it_is": "below the bulk's in every method"}, "[1-21]": {"range_across_methods_as_percent_of_their_mean": 4, "it_is": "below the bulk's in every method"}}, "inside_the_film": {"about": "In r²SCAN. The shares of the conductance along [10-1] weigh each state by its projections on the atoms' spheres, which favour d orbitals.", "layers": 5, "spacings_of_the_top_layers_in_the_bulk_and_here_A": [[2.359, 2.404], [2.359, 2.386], [2.359, 2.38]], "the_cover": {"atoms_per_nm2": 3.5, "height_over_the_conductor's_highest_atom_A": 0.89, "bonds_within_1.25_times_its_shortest_A": {"Al": [1.88, 1.88], "Sc": [2.03]}, "percent_of_the_conductance": 0.5}, "percent_of_the_conductance_by_layer_from_the_top": [["Al3Sc", 21.0], ["Al3Sc", 20.9], ["Al3Sc", 16.6], ["Al3Sc", 19.0], ["Al3Sc", 22.0]]}, "structure_in_r²SCAN": {"repeat_A": [[5.7793, 0.0, 0.0], [2.8897, 5.0051, 0.0]], "currents'_directions": {"[10-1]": [1.0, 0.0, 0.0], "[1-21]": [0.0, -1.0, 0.0]}, "atoms_A": [["Al", 7.126, 4.121, 7.393], ["Al", 5.705, 1.67, 7.403], ["Al", 4.283, 4.121, 7.393], ["Sc", 2.815, 1.635, 7.54], ["Al", 4.282, 2.486, 9.838], ["Al", 2.815, -0.058, 9.833], ["Al", 1.348, 2.486, 9.838], ["Sc", -0.075, -0.032, 9.9], ["Al", 1.378, 0.811, 12.222], ["Al", 2.815, 3.308, 12.23], ["Al", 4.252, 0.811, 12.222], ["Sc", 5.705, 3.311, 12.252], ["Al", 7.122, 4.133, 14.661], ["Al", 5.705, 1.616, 14.589], ["Al", 4.288, 4.133, 14.661], ["Sc", 2.815, 1.648, 14.559], ["Al", 4.319, 2.498, 17.036], ["Al", 2.815, 0.019, 17.044], ["Al", 1.311, 2.498, 17.036], ["Sc", -0.075, -0.024, 16.97], ["H", 2.815, 3.189, 17.934]]}, "run_times": ["r²SCAN relaxation of a bulk crystal, in VASP (4 atoms): 21 s on 16 vCPUs (AMD EPYC).", "r²SCAN bands of a bulk crystal, in VASP (4 atoms): 249 s on 32 vCPUs (Intel Xeon).", "PBEsol relaxation of a bulk crystal, in VASP, 2 runs (4 atoms): 11 to 19 s each on 16 vCPUs (AMD EPYC).", "PBEsol bands of a bulk crystal, in VASP (4 atoms): 132 s on 32 vCPUs (AMD EPYC).", "RPBE relaxation of a bulk crystal, in VASP, 2 runs (4 atoms): 11 to 17 s each on 16 vCPUs (AMD EPYC).", "RPBE bands of a bulk crystal, in VASP (4 atoms): 50 s on 32 vCPUs (AMD EPYC).", "PBEsol relaxation of a film, in VASP, 10 runs (20 to 21 atoms): 140 to 1,497 s each on 32 vCPUs (AMD EPYC, Intel Xeon).", "r²SCAN relaxation of a film, in VASP, 3 runs (20 to 21 atoms): 319 to 897 s each on 32 vCPUs (AMD EPYC, Intel Xeon).", "r²SCAN single point of a film, in VASP, 7 runs (20 to 21 atoms): 277 to 925 s each on 32 vCPUs (AMD EPYC).", "r²SCAN bands of a film, in VASP, 2 runs (20 to 21 atoms): 994 to 1,037 s each on 32 vCPUs (AMD EPYC).", "r²SCAN single point of a bulk crystal, in VASP (4 atoms): 198 s on 16 vCPUs (AMD EPYC).", "PBEsol bands of a film, in VASP, 2 runs (20 to 21 atoms): 311 to 719 s each on 32 vCPUs (AMD EPYC).", "PBEsol single point of a bulk crystal, in VASP (4 atoms): 56 s on 16 vCPUs (AMD EPYC).", "RPBE bands of a film, in VASP, 2 runs (20 to 21 atoms): 359 to 709 s each on 32 vCPUs (AMD EPYC).", "RPBE single point of a bulk crystal, in VASP (4 atoms): 57 s on 16 vCPUs (Intel Xeon).", "PBEsol relaxation of a film, in VASP, which ended unfinished (21 atoms): 1,960 s on 32 vCPUs (AMD EPYC).", "r²SCAN relaxation of a molecule, in VASP, 2 runs (2 atoms): 26 to 31 s each on 16 vCPUs (AMD EPYC).", "r²SCAN single point of a molecule, in VASP (2 atoms): 12 s on 16 vCPUs (AMD EPYC).", "PBEsol single point of a film, in VASP (20 atoms): 139 s on 32 vCPUs (AMD EPYC).", "PBEsol relaxation of a molecule, in VASP, 2 runs (2 atoms): 6 to 11 s each on 16 vCPUs (AMD EPYC, Intel Xeon).", "PBEsol single point of a molecule, in VASP (2 atoms): 7 s on 16 vCPUs (AMD EPYC).", "RPBE single point of a film, in VASP (20 atoms): 87 s on 32 vCPUs (AMD EPYC).", "RPBE relaxation of a molecule, in VASP, 2 runs (2 atoms): 6 to 25 s each on 16 vCPUs (AMD EPYC).", "RPBE single point of a molecule, in VASP (2 atoms): 8 s on 16 vCPUs (AMD EPYC)."]}